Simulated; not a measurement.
{"formula": "BiAsO4", "space_group": "P2_1/c", "property": "point defect", "of": {"defect": "interstitial O"}, "method": {"name": "r²SCAN supercell at one k-point, searched from several starting structures in PBEsol, relaxed in VASP, given its energies by single points in our DFT code, corrected for its size, and set against HSE06's band edges", "program": "VASP 6.6.1 for the supercells' structures, with our DFT code for their energies, our DFT code for the band edges and the permittivity, and pydefect 0.10.1 for the correction", "known_error": "This sort of defect wasn't checked systematically, but donors' levels deeper than 0.1 eV were 0.4 eV from measured ones on average, and anion vacancies' 0.6 eV; formation energies were 0.5 eV off for Schottky and Frenkel pairs, nearly all in halides, and a like calculation of neutral oxygen vacancies was 0.8 eV off. All those tests but the oxygen vacancies' had VASP's energies for the supercells, and not our DFT code's. The cells weren't relaxed again in our DFT code, which would usually change the energies only slightly. A capture's relaxation and emission peak are more sensitive to that."}, "notes": ["Charges from +2 to −2 were calculated, in a supercell of 72 atoms whose images lie 9.9 Å apart. There, at one mean-value k-point, away from Γ, VASP relaxed 17 defect structures with PBEsol, and then, with r²SCAN, the best at each charge that the defect held. A relaxation stops, often at its first step in the second functional, once it is predicted to gain under 4 meV more in the first or 8 meV in the second, and that gain is counted. One that runs out of steps may have up to 50 meV left. The size correction (after Kumagai and Oba) uses a static permittivity of 23 to 73 by axis.", "Each charge's spin was chosen at a k-point that splits degenerate levels, and in PBEsol unless another came close there, so a higher one may be the true one. Only its likeliest places were calculated, so a lower one may have been missed. Only the nearest neighbours are listed, so longer bonds may be left out. In such a compound of Bi, HSE06's gap may be too wide as well as too narrow, and the levels' depths err with it. The edges' error also passes into the formation energies of charged states, and of those with a shallow or localised carrier.", "The remaining notes are on the crystal's structure and ground state.", "With spin–orbit coupling a gap in r²SCAN is usually too narrow, so it needn't be nearer the real one than the gap without."], "caution": "Some of these results are doubtful; see the notes after them.", "values": {"host_band_gap_eV": 4.82, "stable_charges": [2, 0, -2], "further_charges_may_be_stable": true, "transition_levels": [{"charges": "+2/0", "above_valence_band_eV": 1.08, "below_conduction_band_eV": 3.74}, {"charges": "0/-2", "above_valence_band_eV": 2.11, "below_conduction_band_eV": 2.71}], "formation_energy_with_fermi_level_at_valence_band_top_eV": {"+2": 0.56, "+1": 1.71, "0": 2.73, "-1": 5.21, "-2": 6.95}, "formation_energy_with_fermi_level_in_mid_gap_eV": 2.13, "growth_for_these_energies": {"favours_the_defect": "most", "chemical_potentials_from_elements_at_0_K_eV": {"O": -1.1}, "in_equilibrium_with": ["O₂ gas at 1000 K and 1 bar"]}, "opposite_growth": {"chemical_potentials_from_elements_at_0_K_eV": {"O": -1.86}, "in_equilibrium_with": ["solid BiAsO₃ (structure by analogy)"], "adds_to_formation_energy_eV": 0.76}, "capture_of_a_carrier": {"charge_before": -1, "captures": "hole", "zero_phonon_line_eV": 2.48, "relaxation_energy_eV": null, "mean_phonon_energy_meV": null, "huang_rhys_factor": null, "classical_barrier_to_nonradiative_capture_eV": null, "emission_peak_if_radiative_eV": null, "emission_width_at_300_K_eV": null}}, "structure": {"cell": {"a": 6.744, "b": 7.206, "c": 8.301, "beta": 126.66}, "sites": [["Bi", "4e", 0.1971, 0.1323, 0.2824], ["As", "4e", 0.3137, 0.6636, 0.202], ["O", "4e", 0.1347, 0.6433, 0.6124], ["O", "4e", 0.1629, 0.5035, 0.2372], ["O", "4e", 0.3599, 0.6018, 0.0267], ["O", "4e", 0.3878, 0.2076, 0.1084]], "relaxed_in": "r²SCAN", "starting_structure": "a measured one from the Crystallography Open Database"}, "ground_state": {"method": "r²SCAN", "program": "our DFT code", "energy_above_hull_meV_per_atom": 0, "magnetic_order": "none"}, "notes_on_the_results": {"notes": ["Aligned by the mean electrostatic potential, HSE06's valence-band top lies 0.63 eV below r²SCAN's, and its conduction-band bottom 0.27 eV above r²SCAN's, whose gap is 3.92 eV with the supercell's settings. These values leave out spin–orbit coupling, which narrows the ground state's gap by 0.48 eV. Unless it is said below, a deep level stays put while those edges move, so its depth changes by that edge's shift.", "The formation energies and levels are from single points in our DFT code with r²SCAN, at the same k-point, on the structures that VASP relaxed: the perfect cell's and the defect's at charges of +2, +1, 0, −1 and −2. The elements' energies are our DFT code's too, as the chemical potentials are. The structures, the spins, the orbitals that decide which states count and the relaxation that follows a capture are VASP's. So are r²SCAN's own gap and band edges above, and the energy by which the perfect crystal traps a carrier, which therefore compares only roughly with the energies here.", "The level (+2/0) takes more than one electron at once, but there the charge +1 lies 0.06 eV higher, so near that a negative U isn't shown. The level (0/−2) takes more than one electron at once (negative U), and there the charge −1 lies 0.37 eV higher.", "At a charge of −2, it has 1 As at 1.72 Å and 1 Bi at 2.22 Å, and one O atom has moved 0.9 Å away from it. At a charge of 0, it has 1 O at 1.47 Å and 1 As at 1.75 Å. At a charge of +2, it has 2 O at 1.45 to 1.49 Å.", "From its element at 0 K, whatever else that would form, it costs 1.10 eV less.", "At a charge of −1 the defect can capture a hole from the valence-band top, which frees 2.48 eV. The energy that the atoms then give to phonons is uncertain, since before they move the captured carrier may lie partly in a band, so it isn't given, and nor is what follows from it. Any error in HSE06's gap passes into these energies. This capture is at the level (0/−1), 2.48 eV above the valence-band top and 2.34 eV below the conduction-band bottom. That isn't among the levels above, since the state at a charge of −1 misses being stable by 0.37 eV where it comes nearest. In that state, with one unpaired electron and 86% of the atoms' spin on two O, it has 1 As at 1.74 Å, and one O atom has moved 0.7 Å away from it. The hole is taken from its band's edge, though by this method it first traps itself in this crystal, by 0.53 eV, which would lower the zero-phonon line by as much.", "O₂ is taken as no richer than at 1000 K and 1 bar, and all else is at 0 K. With the Fermi level less than 1.34 eV below the conduction-band bottom its energy is below zero, so it would form until it had pushed the Fermi level back.", "Another form of this crystal is 1 meV per atom lower, so this one may be unstable to a distortion that this supercell can't hold.", "The remaining notes are on the crystal's structure and ground state.", "Without spin–orbit coupling, a wide gap in r²SCAN of an oxide of Bi is typically within about 10% of the measured edge of absorption."]}, "run_times": {"this_property": ["Our DFT code, r²SCAN single point, 7 runs: from 14 s (24 atoms, 36 k-points) to 97 s (73 atoms, 1 k-point, spin-polarised, charged cell) on 4 vCPUs, summing to 6.3 min.", "Our DFT code, HSE06 single point with band energies (24 atoms, 20 k-points, bands at 5 k-points): 2.2 min on 16 vCPUs (AMD EPYC).", "Our DFT code, r²SCAN single point with band energies (24 atoms, 60 k-points, bands at 4 k-points): 23 s on 4 vCPUs (AMD EPYC).", "Our DFT code, r²SCAN DFPT Γ-point phonons, permittivity and Born charges with their ground state (24 atoms, 36 k-points, further k-points of its own for the field's response): 76 s on 16 vCPUs (AMD EPYC).", "pydefect, finite-size charge corrections, 17 runs: 2 to 3 s each on 4 vCPUs (AMD EPYC), summing to 45 s.", "Its runs, timed or not, include those on the perfect crystal, and any on an element, but not those behind its hull of competing phases."]}}